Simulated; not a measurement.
{"formula": "Li2Cr2SnO6", "space_group": "Cmce", "property": "relaxed structure and formation energy", "method": {"name": "r²SCAN+U (U = 1 eV on Cr)", "program": "dft", "known_error": "On oxides and halides with a U in our tests, it missed measured formation enthalpies by 0.03 eV per atom and volumes by 1% on average. Its competing phases and elements may have used any of our builds. Put on one zero, their energies agreed within 0.13 meV per atom in nine of ten, but about one magnetic run in fifty ended in another state."}, "notes": ["A learned potential took the relaxation's first steps, and DFT finished it. No distortion of lower symmetry was looked for, except any that an order of spins or orbitals brings, so the crystal may be unstable against one.", "The values with spin–orbit coupling rest on a further run, with no atom moved and the spins started along c. All the others leave it out.", "The hull is built from a list of measured and predicted phases of these elements, in the same method. Most of those were relaxed by a learned potential and then loosely by DFT, which in a few left the potential's cell as it was.", "The energies of the metals with a U, and of O₂, F₂ and Cl₂, each have a shift that is fitted to measured formation enthalpies.", "A label such as O1 counts that element's sites, in the structure's order.", "The formation energy is relative to bcc Li, Cr's fitted energy, grey Sn and O₂'s fitted energy.", "Our list of phases has no other structure of this formula, so none was compared.", "The relaxed crystal is itself among the listed phases, one from the Materials Project.", "Its gap is called direct or indirect in the zone of the magnetic cell, which is twice as large as the crystal's primitive cell and folds its bands.", "In our tests on oxides, the gap in r²SCAN with a U missed measured ones by 0.5 eV on average, and was about as often too wide as too narrow.", "r²SCAN+U can choose the wrong magnetic order, or give one to a crystal that really has none."], "values": {"formation_energy_eV_per_atom": -2.184, "energy_above_hull_meV_per_atom": 106, "band_gap_eV": 3.56, "gap_is_direct": false, "least_direct_gap_eV": 3.57, "density_g_per_cm3": 4.67, "volume_Å3_per_atom": 10.75, "magnetic_order": "antiferromagnetic", "kind_of_order_is_decided_in_this_method": true, "net_moment_μB_per_formula_unit": 0.0, "formation_energy_with_spin_orbit_eV_per_atom": -2.182, "band_gap_with_spin_orbit_eV": 3.55, "dimensions_of_bonding": 3, "is_polar": false, "nearest_neighbours_Å": {"Cr–O": 1.98, "Li–O": 2.0, "Sn–O": 2.03}, "neighbours": {"Li": "4 O (2 at 2.00 and 2 at 2.11 Å) [LiO₄, with angles of 91, 98, 106 and 141°]", "Cr": "6 O (2 at 1.98, 2 at 2.01 and 2 at 2.03 Å) [CrO₆ octahedron, angles 82 to 97°]", "Sn": "6 O (2 at 2.03 and 4 at 2.11 Å) [SnO₆ octahedron, angles 82 to 98°]", "O1": "2 Cr at 1.98 Å and 1 Sn at 2.03 Å", "O2": "2 Li at 2.00 and 2.11 Å, 2 Cr at 2.01 and 2.03 Å and 1 Sn at 2.11 Å"}, "shortest_distances_of_other_pairs_Å": {"Li–Li": 2.59, "Li–Cr": 2.68, "Cr–Cr": 2.97, "Cr–Sn": 2.99, "Li–Sn": 3.43}, "lowest_mixture_of_other_formulas": [{"formula": "LiCrO2", "space_group": "R-3m", "share_of_atoms": 0.727, "formation_energy_eV_per_atom": -2.41, "structure_is_from": "the Materials Project"}, {"formula": "SnO2", "space_group": "P4_2/mnm", "share_of_atoms": 0.273, "formation_energy_eV_per_atom": -1.968, "structure_is_from": "the Materials Project"}], "energy_above_that_mixture_meV_per_atom": 106}, "structure": {"cell": {"a": 9.081, "b": 5.18, "c": 10.059}, "sites": [["Li", "8e", 0.25, 0.0995, 0.25], ["Cr", "8d", 0.3363, 0, 0], ["Sn", "4a", 0, 0, 0], ["O", "8f", 0, 0.1605, 0.5999], ["O", "16g", 0.1757, 0.1675, 0.893]], "relaxed_in": "r²SCAN+U (U = 1 eV on Cr)", "before_relaxation": {"source": "a calculated one from the Alexandria database", "space_group": "Cmce", "cell": {"a": 9.229, "b": 5.266, "c": 10.251}, "sites": [["Li", "8e", 0.25, 0.0978, 0.25], ["Cr", "8d", 0.3363, 0, 0], ["Sn", "4a", 0, 0, 0], ["O", "8f", 0, 0.1622, 0.5995], ["O", "16g", 0.176, 0.1673, 0.8932]]}}, "notes_on_the_results": {"notes": ["Through its 4 O, Li shares edges with 2 Li and 2 Cr, and corners with 4 Cr and 4 Sn. Through its 6 O, Cr shares edges with 2 Li, 3 Cr and 3 Sn, and corners with 4 Li. Through its 6 O, Sn shares edges with 6 Cr, and corners with 8 Li.", "Occupations of the d shells' natural orbitals, out of 1 for each spin, with U = 1 eV on Cr: Cr, majority 0.99 × 2, 0.98, 0.32, 0.31 and minority 0.25, 0.23, 0.09 × 2, 0.08."]}, "run_times": {"relaxation_and_ground_state": ["The learned potential PET-OMat, first guess at the structure, which DFT may not use (22 atoms): 7 s on 4 vCPUs (AMD EPYC).", "r²SCAN+U single point, 15 runs: from 6 s (22 atoms, 32 k-points, light settings) to 15 s (44 atoms, 16 k-points, spin-polarised, light settings) on 4 vCPUs (AMD EPYC), summing to 2.8 min.", "r²SCAN+U single point, 4 runs (spin-polarised): from 6 s (44 atoms, 16 k-points, light settings) to 54 s (44 atoms, 90 k-points) on 16 vCPUs, summing to 93 s.", "r²SCAN+U relaxation, 2 runs (spin-polarised): 8 s (22 atoms, 48 k-points, 7 steps) and 16 s (44 atoms, 24 k-points, 5 steps) on 16 vCPUs (AMD EPYC).", "r²SCAN+U single point with band energies, 4 runs (44 atoms, spin-polarised): from 14 s (15 k-points, bands at 15 k-points) to 77 s (90 k-points, bands at 60 k-points) on 16 vCPUs, summing to 3.0 min.", "r²SCAN+U+SOC single point with band energies (44 atoms, 15 k-points, bands at 15 k-points): 47 s on 16 vCPUs (AMD EPYC).", "Together these used 1.7 vCPU-hours."]}}